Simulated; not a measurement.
{"formula": "CaSi2B2O8", "space_group": "Pnma", "property": "relaxed structure and formation energy", "method": {"name": "r²SCAN", "program": "dft", "known_error": "On oxides and halides in our tests, it missed measured formation enthalpies by 0.07 eV per atom and volumes by 1% on average. Its competing phases and elements may have used any of our builds. Put on one zero, their energies agreed within 0.13 meV per atom in nine of ten, but about one magnetic run in fifty ended in another state."}, "notes": ["A learned potential took the relaxation's first steps, and DFT finished it. No distortion of lower symmetry was looked for, except any that an order of spins or orbitals brings, so the crystal may be unstable against one.", "The hull is built from a list of measured and predicted phases of these elements, in the same method. Most of those were relaxed by a learned potential and then loosely by DFT, which in a few left the potential's cell as it was.", "A label such as O1 counts that element's sites, in the structure's order.", "Our list of phases has no other structure of this formula, so none was compared.", "The gap in r²SCAN is typically 20 to 30% too narrow, by our tests."], "values": {"formation_energy_eV_per_atom": -2.988, "energy_above_hull_meV_per_atom": 0, "cohesive_energy_eV_per_atom": 6.57, "band_gap_eV": 6.48, "gap_is_direct": true, "least_direct_gap_eV": 6.48, "density_g_per_cm3": 2.99, "volume_Å3_per_atom": 10.49, "magnetic_order": "none", "dimensions_of_bonding": 3, "is_polar": false, "nearest_neighbours_Å": {"B–O": 1.45, "Si–O": 1.62, "Ca–O": 2.39}, "neighbours": {"Ca": "7 O at 2.39 to 2.50 Å [2 more O at 3.02 Å]", "Si": "4 O (3 at 1.62 and 1 at 1.63 Å) [SiO₄ tetrahedron]", "B": "4 O at 1.45 to 1.50 Å", "O1": "2 B at 1.45 Å (130° apart) and 1 Ca at 2.39 Å", "O2": "2 Si at 1.62 Å (137° apart)", "O3, O4 and O5": "1 B at 1.46 to 1.50 Å, 1 Si at 1.62 to 1.63 Å (B–O–Si 126 to 133°) and 1 Ca at 2.46 to 2.50 Å"}, "shortest_distances_of_other_pairs_Å": {"Si–Si": 3.01, "Ca–Si": 3.39}, "lowest_mixture_of_other_formulas": [{"formula": "CaB2O4", "space_group": "Pccn", "share_of_atoms": 0.538, "formation_energy_eV_per_atom": -2.935, "structure_is_from": "the Materials Project"}, {"formula": "SiO2", "space_group": "P3_221", "share_of_atoms": 0.462, "formation_energy_eV_per_atom": -3.021, "structure_is_from": "the Materials Project"}], "energy_above_that_mixture_meV_per_atom": -13}, "measured": ["Measured at 298 K: a = 8.037 Å, b = 7.722 Å and c = 8.757 Å (Sugiyama and Takéuchi, Zeitschrift für Kristallographie 173, 293, 1985; COD 9011472). The relaxed volume is 0.3% larger. In the measured cell, the relaxed fractional coordinates put every atom within 0.01 Å of its measured place.", "The measured Debye temperature is 723 K, from the elastic constants, on a single crystal (assessed by Robie, USGS Open-File Report 88-663, 1988).", "The measured pressure of the first change of structure is about 23 GPa, to danburite-II, with silicon in SiO₅ trigonal bipyramids, by x-ray diffraction, on a single crystal (Pakhomova et al., IUCrJ, 2017).", "The measured standard entropy is 11.95 J/(K·mol of atoms), at 298 K (assessed by Robie and Hemingway, U.S. Geological Survey Bulletin 2131, 1995).", "The measured highest Raman-active phonon that isn't an LO mode is 1175 cm⁻¹, by Raman scattering, on a natural single crystal (Huong et al., Gems & Gemology, 2017).", "The measured static permittivity is 6.74, by parallel-plate capacitance, on a single crystal (Shannon et al., American Mineralogist, 1992).", "Measured: density 3 g/cm³ (danburite, single crystal).", "Measured: density 3 g/cm³ (danburite, 298 K).", "Measured: volume 10.45 Å³/atom (298 K, diffraction).", "Measured: volume 10.46 Å³/atom (diffraction)."], "structure": {"cell": {"a": 8.038, "b": 7.734, "c": 8.773}, "sites": [["Ca", "4c", 0.1146, 0.25, 0.0769], ["Si", "8d", 0.0531, 0.0556, 0.6925], ["B", "8d", 0.2418, 0.0794, 0.4195], ["O", "4c", 0.3168, 0.25, 0.4288], ["O", "4c", 0.4859, 0.25, 0.8366], ["O", "8d", 0.1009, 0.0786, 0.3142], ["O", "8d", 0.126, 0.0423, 0.865], ["O", "8d", 0.1935, 0.0035, 0.5681]], "relaxed_in": "r²SCAN", "before_relaxation": {"source": "a measured one from the Crystallography Open Database", "space_group": "Pnma", "cell": {"a": 8.037, "b": 7.722, "c": 8.757}, "sites": [["Ca", "4c", 0.1145, 0.25, 0.0765], ["Si", "8d", 0.0533, 0.0557, 0.6925], ["B", "8d", 0.2411, 0.0794, 0.4192], ["O", "4c", 0.3162, 0.25, 0.4282], ["O", "4c", 0.4863, 0.25, 0.836], ["O", "8d", 0.1004, 0.0782, 0.3135], ["O", "8d", 0.1263, 0.0423, 0.865], ["O", "8d", 0.1929, 0.0032, 0.568]]}}, "notes_on_the_results": {"notes": ["Through its 7 O, Ca shares edges with 2 B, and corners with 6 Si and 4 B. Through its 4 O, Si shares corners with 3 Ca, 1 Si (Si–O–Si 137°) and 3 B. Through its 4 O, B shares an edge with 1 Ca, and corners with 2 Ca, 3 Si and 1 B (B–O–B 130°).", "The formation energy is relative to fcc Ca, diamond Si, α-rhombohedral B and O₂ molecules.", "The relaxed crystal is itself among the listed phases, one from the Materials Project, and the Materials Project or the COD lists a sample in its space group.", "No moments survive from a start with parallel spins.", "The band gap is direct, at Γ."]}, "run_times": {"relaxation_and_ground_state": ["The learned potential PET-MAD, first guess at the structure, which DFT may not use (52 atoms): 14 s on 4 vCPUs (Intel Xeon).", "r²SCAN single point (52 atoms, 3×3×3 k-mesh, spin-polarised): 71 s on 4 vCPUs (Intel Xeon Platinum 8488C).", "r²SCAN single point (52 atoms, 96 k-points): 22 s on 16 vCPUs (Intel Xeon).", "r²SCAN relaxation (52 atoms, 3×3×3 k-mesh, 6 steps): 4 s on one H100 GPU.", "r²SCAN single point with band energies (52 atoms, 3×3×3 k-mesh, bands at 42 k-points): 18 s on 16 vCPUs (AMD EPYC).", "r²SCAN single point with band energies (52 atoms, 3×3×3 k-mesh, bands at 4 k-points): 22 s on 4 vCPUs (Intel Xeon 6975P-C).", "Together these used 18 vCPU-minutes and 4 s of an H100."]}}